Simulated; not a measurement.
{"formula": "CoSbS3", "space_group": "Pnma", "property": "point defect", "of": {"defect": "interstitial H"}, "method": {"name": "HSE06 supercell at one k-point, with the atoms held where r²SCAN left them after a search in PBEsol, and corrected for its size", "program": "VASP 6.6.1, with our DFT code for the band gap and the permittivities, and pydefect 0.10.1 for the correction"}, "notes": ["Charges from +1 to −1 were calculated, in a supercell of 80 atoms whose images lie 11.1 Å apart. There, at one mean-value k-point, away from Γ, VASP relaxed twelve defect structures with PBEsol, and then, with r²SCAN, the best at each charge that the defect held. A relaxation stops, often at its first step in the second functional, once it is predicted to gain under 4 meV more in the first or 8 meV in the second, and that gain is counted. One that runs out of steps may have up to 50 meV left. The size correction (after Kumagai and Oba) uses a static permittivity of 19 to 62 by axis.", "VASP then ran HSE06 on three of the defect's structures and on the perfect cell, with the atoms held. Those are the states that were stable in r²SCAN or might become so, and the hybrid hasn't tested any other charge. The valence-band top is the perfect cell's highest level, moved by r²SCAN's step from its k-point to the true top, and the gap of 1.1 eV is HSE06's by our DFT code. These values leave out spin–orbit coupling, which hardly changes the ground state's gap.", "Only its likeliest places were calculated, so a lower one may have been missed. Only the nearest neighbours are listed, so longer bonds may be left out.", "HSE06 may make the gap of a non-magnetic compound of Co far too wide, as it does pyrite's by over 1 eV, so levels may lie nearer one edge or both than is given."], "caution": "The crystal's structure or ground state is in some doubt; see the notes after the results.", "values": {"host_band_gap_eV": 1.05, "stable_charges": [1, 0], "transition_levels": [{"charges": "+1/0", "above_valence_band_eV": 0.63, "below_conduction_band_eV": 0.43}]}, "structure": {"cell": {"a": 8.502, "b": 3.537, "c": 12.551}, "sites": [["Co", "4c", 0.1565, 0.25, 0.0463], ["Sb", "4c", 0.0191, 0.25, 0.6653], ["S", "4c", 0.1831, 0.25, 0.4925], ["S", "4c", 0.2813, 0.25, 0.2067], ["S", "4c", 0.4991, 0.25, 0.5969]], "relaxed_in": "r²SCAN", "starting_structure": "a calculated one from the Alexandria database"}, "ground_state": {"method": "r²SCAN", "program": "our DFT code", "energy_above_hull_meV_per_atom": 36, "magnetic_order": "none"}, "notes_on_the_results": {"notes": ["As the Fermi level rises through the gap, the defect's charge goes from +1 to 0. (+1/0) lies 0.63 eV above the valence-band top and 0.43 eV below the conduction-band bottom. No negative state was found to be stable in the gap.", "Counting from the valence-band top, the study from r²SCAN's energies, in the same gap, has (+1/0) at 0.93 eV.", "At a charge of +1, it has 1 S at 1.34 Å. At a charge of 0, with one unpaired electron and 76% of the atoms' spin on one Co, it has 1 S at 1.40 Å.", "The remaining notes are on the crystal's structure and ground state.", "In r²SCAN, a gap as narrow as this crystal's is often half the real one, or less."], "on_the_method": {"known_error": "This sort of defect wasn't checked systematically, but donors' levels deeper than 0.1 eV were 0.3 eV from measured ones on average, and anion vacancies' 0.5 eV."}}, "run_times": {"this_property": ["Our DFT code, r²SCAN single point (20 atoms, 32 k-points): 16 s on 4 vCPUs (Intel Xeon).", "Our DFT code, r²SCAN single point (20 atoms, 165 k-points): 17 s on 16 vCPUs (Intel Xeon).", "Our DFT code, HSE06 single point with band energies (20 atoms, 48 k-points, bands at 5 k-points): 94 s on 32 vCPUs (AMD EPYC).", "Our DFT code, r²SCAN single point with band energies (20 atoms, 64 k-points, bands at 4 k-points): 33 s on 4 vCPUs (Intel Xeon).", "Our DFT code, r²SCAN DFPT Γ-point phonons, permittivity and Born charges with their ground state (20 atoms, 60 k-points, further k-points of its own for the field's response): 5.7 min on 16 vCPUs (Intel Xeon).", "Our DFT code, r²SCAN DFPT Γ-point phonons with their ground state (20 atoms, 240 k-points): 4.7 min on 16 vCPUs (Intel Xeon).", "pydefect, finite-size charge corrections, 14 runs: 2 to 3 s each on 4 vCPUs, summing to 32 s.", "Its runs, timed or not, include those on the perfect crystal, and the semilocal search for the defect's structures."]}}